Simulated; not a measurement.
{"formula": "Sr2Pd2Au15", "space_group": "R-3m", "property": "electric field gradients and quadrupole couplings", "method": {"name": "r²SCAN", "program": "our DFT code", "known_error": "These runs use's own PAW data, which differ from the ground state's."}, "notes": ["The gradients are for atoms at rest. Vzz is the tensor's principal value of largest size. A coupling is the size of eQVzz/h, for the isotope's tabulated quadrupole moment Q (Stone, IAEA, INDC(NDS)-0833, 2021). A site's number counts its element's sites in the structure's order.", "Spin–orbit coupling is left out, which can move the gradients at and beside Au. In our tests it moved some heavy elements' by next to nothing, and Bi's in Bi₂Se₃ by over half."], "caution": "Some of these results are doubtful; see the notes after them.", "structure": {"cell": {"a": 9.603, "c": 13.991}, "sites": [["Sr", "6c", 0, 0, 0.3337], ["Pd", "6c", 0, 0, 0.0981], ["Au", "9d", 0.5, 0, 0.5], ["Au", "18f", 0.2991, 0, 0], ["Au", "18h", 0.1651, 0.8349, 0.4843]], "relaxed_in": "r²SCAN", "starting_structure": "a calculated one from the Alexandria database"}, "values": {"sites": {"Sr": {"Vzz_1e21_V_per_m2": 1.86, "asymmetry": 0.0, "isotope": "87Sr", "quadrupole_coupling_size_MHz": 13.7, "highest_NQR_line_MHz": 2.29}, "Pd": {"Vzz_1e21_V_per_m2": 2.9, "asymmetry": 0.0, "isotope": "105Pd", "quadrupole_coupling_size_MHz": 46.3, "highest_NQR_line_MHz": 13.9}, "Au1": {"Vzz_1e21_V_per_m2": 16.1, "asymmetry": 0.43, "Vzz_axis": "at 71° to its shortest bond (to Au)", "isotope": "197Au", "quadrupole_coupling_size_MHz": 213, "highest_NQR_line_MHz": 110}, "Au2": {"Vzz_1e21_V_per_m2": -16.1, "asymmetry": 0.3, "Vzz_axis": "at 21° to its shortest bond (to Au)", "isotope": "197Au", "quadrupole_coupling_size_MHz": 213, "highest_NQR_line_MHz": 108}, "Au3": {"Vzz_1e21_V_per_m2": -19.5, "asymmetry": 0.59, "Vzz_axis": "at right angles to c", "isotope": "197Au", "quadrupole_coupling_size_MHz": 258, "highest_NQR_line_MHz": 137}}}, "ground_state": {"method": "r²SCAN", "program": "our DFT code", "energy_above_hull_meV_per_atom": 23, "magnetic_order": "none"}, "notes_on_the_results": {"notes": ["By Löwdin's projections in our DFT code, Au1's d orbitals hold 9.72 electrons, and dxy + dx²−y² − (dxz + dyz)/2 − dz² is −0.02, with z along the axis of Vzz; Au2's d orbitals hold 9.76 electrons, and dxy + dx²−y² − (dxz + dyz)/2 − dz² is +0.03, with z along the axis of Vzz; Au3's d orbitals hold 9.74 electrons, and dxy + dx²−y² − (dxz + dyz)/2 − dz² is +0.03, with z along the axis of Vzz. These counts move charge from anions to cations, so they compare only between sites with like neighbours, and to about 0.03 electron. A positive imbalance makes Vzz more positive, but uneven p orbitals, which aren't counted, often outweigh it.", "The gradient at Pd is what is left of large parts that cancel. In our repeats of gradients over 0.3 × 10²¹ V/m² that passed our other checks, our DFT code's and VASP's sizes differed by over a quarter at 3 of 36 sites of Pd.", "The gradient at Au1, Au2 and Au3 is less sure than the known error says. Those of linear gold(I) were 11 to 38% too small, and those of square-planar gold(III) up to 1.9 mm/s off, most of all where the measured one is near zero.", "At Sr and Pd, a coarser mesh of k-points may change the gradient by up to a quarter, or by 0.04 × 10²¹ V/m² where it is small."]}, "run_times": {"this_property": ["Our DFT code, r²SCAN single point with electric field gradients (19 atoms, 9×9×9 k-mesh): 74 s on 16 vCPUs (Intel Xeon).", "Our DFT code, r²SCAN single point with electric field gradients on a coarser k-mesh as a check (19 atoms, 256 k-points): 2.3 min on 4 vCPUs (Intel Xeon).", "Our DFT code, r²SCAN single point (19 atoms, 256 k-points): 23 s on 16 vCPUs (AMD EPYC).", "Together these used 35 vCPU-minutes."]}}